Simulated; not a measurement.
{"formula": "Pt(NH3)4Cl2·4NH3", "space_group": "P2_1/c", "property": "relaxed structure and formation energy", "method": {"name": "r²SCAN+rVV10", "program": "dft", "known_error": "On molecular and organic crystals with hydrogen in our tests, none with a Hubbard U, it put 14 formation energies 0.1 eV per atom below their measured enthalpies, and made volumes 5% too small, on average. Its competing phases and elements may have used any of our builds. Put on one zero, their energies agreed within 0.13 meV per atom in nine of ten, but about one magnetic run in fifty ended in another state."}, "notes": ["The values with spin–orbit coupling rest on a further run, with no atom moved. All the others leave it out.", "The hull is built from a list of measured and predicted phases of these elements, in the same method. Most of those were relaxed by a learned potential and then loosely by DFT, which in a few left the potential's cell as it was.", "In our tests the cohesive energies of 22 transition metals missed by 0.4 eV per atom on average, and a compound carries its elements' errors in proportion.", "The formation energy leaves out zero-point energy, which matters with so much hydrogen, and in our tests those of compounds rich in N–H bonds lay 0.06 to 0.19 eV per atom below their measured enthalpies.", "The cohesive energy is relative to free atoms, and not to free molecules.", "A label such as N1 counts that element's sites, in the structure's order.", "The formation energy is relative to fcc Pt, N₂ molecules, H₂ molecules and Cl₂ molecules.", "Our list of phases has no other structure of this formula, so none was compared.", "In a crystal of molecules, the gap in r²SCAN+rVV10 was typically 35 to 45% narrower than by G₀W₀ in our tests.", "With spin–orbit coupling a gap in r²SCAN+rVV10 is usually too narrow, so it needn't be nearer the real one than the gap without."], "values": {"formation_energy_eV_per_atom": -0.471, "energy_above_hull_meV_per_atom": 0, "cohesive_energy_eV_per_atom": 3.42, "band_gap_eV": 4.4, "gap_is_direct": true, "least_direct_gap_eV": 4.4, "density_g_per_cm3": 2.08, "volume_Å3_per_atom": 9.19, "magnetic_order": "none", "formation_energy_with_spin_orbit_eV_per_atom": -0.469, "band_gap_with_spin_orbit_eV": 4.05, "least_direct_gap_with_spin_orbit_eV": 4.05, "dimensions_of_bonding": 0, "is_polar": false, "nearest_neighbours_Å": {"N–H": 1.02, "Pt–N": 2.05, "H–Cl": 2.29}, "neighbours": {"Pt": "4 N at 2.05 Å [PtN₄ square]", "N1 and N3": "3 H at 1.02 to 1.04 Å and 1 Pt at 2.05 Å", "N2 and N4": "3 H at 1.02 Å", "H1 and H6": "1 N at 1.04 Å, facing 1 N at 1.90 to 1.92 Å (N–H···N 174 to 177°)", "H2, H5, H10 and H12": "1 N at 1.02 Å, facing 1 Cl at 2.51 to 2.60 Å (N–H···Cl 159 to 172°)", "H3, H4, H8, H9 and H11": "1 N at 1.02 Å, facing 1 Cl at 2.29 to 2.50 Å (N–H···Cl 160 to 169°)", "H7": "1 N at 1.02 Å, facing 1 N at 2.88 Å (N–H···N 111°, beyond van der Waals contact)", "Cl": "3 H (1 at 2.29, 1 at 2.30 and 1 at 2.33 Å)"}, "lowest_mixture_of_other_formulas": [{"formula": "NH3", "space_group": "P2_13", "share_of_atoms": 0.61, "formation_energy_eV_per_atom": -0.365, "structure_is_from": "the Materials Project"}, {"formula": "NH4Cl", "space_group": "P-43m", "share_of_atoms": 0.343, "formation_energy_eV_per_atom": -0.706, "structure_is_from": "the Materials Project"}, {"formula": "Pt", "share_of_atoms": 0.029}, {"formula": "N2", "space_group": "P4_2/mnm", "share_of_atoms": 0.019, "formation_energy_eV_per_atom": -0.047, "structure_is_from": "the Materials Project"}], "energy_above_that_mixture_meV_per_atom": -6}, "measured": ["Measured at 123 K: a = 7.664 Å, b = 10.160 Å, c = 10.498 Å and β = 124.81° (Acta Crystallographica E, 2014; COD 2239649). The relaxed volume is 4.2% smaller. In the measured cell, the relaxed fractional coordinates put every atom but H within 0.11 Å of its measured place, and every H within 0.27 Å. A measured place of H is often rough, above all where it was found with X-rays, which hardly see H and put it too near the atom that it is bonded to.", "Measured: volume 9.59 Å³/atom (123 K, diffraction)."], "structure": {"cell": {"a": 7.603, "b": 10.029, "c": 10.464, "beta": 126.28}, "sites": [["Pt", "2a", 0, 0, 0], ["N", "4e", 0.0952, 0.1642, 0.9378], ["N", "4e", 0.1845, 0.5768, 0.9597], ["N", "4e", 0.2639, 0.0189, 0.2321], ["N", "4e", 0.2889, 0.678, 0.3072], ["H", "4e", 0.0365, 0.7192, 0.6534], ["H", "4e", 0.027, 0.6085, 0.8987], ["H", "4e", 0.1856, 0.2275, 0.0323], ["H", "4e", 0.1898, 0.1395, 0.9016], ["H", "4e", 0.205, 0.5035, 0.0347], ["H", "4e", 0.2372, 0.5185, 0.812], ["H", "4e", 0.2791, 0.6546, 0.0287], ["H", "4e", 0.2885, 0.5804, 0.2805], ["H", "4e", 0.3087, 0.1167, 0.2612], ["H", "4e", 0.3483, 0.678, 0.4236], ["H", "4e", 0.3922, 0.5316, 0.7474], ["H", "4e", 0.4044, 0.7232, 0.3018], ["Cl", "4e", 0.3733, 0.1588, 0.7733]], "relaxed_in": "r²SCAN+rVV10", "before_relaxation": {"source": "a measured one from the Crystallography Open Database", "space_group": "P2_1/c", "cell": {"a": 7.664, "b": 10.16, "c": 10.498, "beta": 124.81}, "sites": [["Pt", "2a", 0, 0, 0], ["N", "4e", 0.085, 0.1652, 0.9352], ["N", "4e", 0.1886, 0.571, 0.9566], ["N", "4e", 0.2648, 0.0171, 0.2224], ["N", "4e", 0.2913, 0.6754, 0.3118], ["H", "4e", 0.023, 0.709, 0.636], ["H", "4e", 0.062, 0.594, 0.914], ["H", "4e", 0.154, 0.218, 0.011], ["H", "4e", 0.165, 0.148, 0.905], ["H", "4e", 0.209, 0.514, 0.021], ["H", "4e", 0.242, 0.5111, 0.792], ["H", "4e", 0.266, 0.64, 0.014], ["H", "4e", 0.284, 0.586, 0.293], ["H", "4e", 0.306, 0.102, 0.247], ["H", "4e", 0.333, 0.675, 0.41], ["H", "4e", 0.374, 0.526, 0.732], ["H", "4e", 0.387, 0.714, 0.315], ["Cl", "4e", 0.3614, 0.1622, 0.7673]]}}, "notes_on_the_results": {"notes": ["DFT reaches this structure both by itself and after a learned potential has taken the relaxation's first steps. No distortion of lower symmetry was looked for, except any that an order of spins or orbitals brings, so the crystal may be unstable against one.", "The strongest bonds, judged by their lengths, form separate PtN₄H₁₂ and NH₃ groups and single Cl atoms, and the shortest contact between those is N–H at 1.90 Å. Between atoms other than H it is N–N at 2.94 Å.", "The relaxed crystal is itself among the listed phases, one from the Materials Project, and the Materials Project or the COD lists a sample in its space group.", "No moments survive from a start with parallel spins.", "The band gap is direct, at Γ."]}, "run_times": {"relaxation_and_ground_state": ["The learned potential PET-MAD, first guess at the structure, which DFT may not use (70 atoms): 35 s on 4 vCPUs (AMD EPYC).", "r²SCAN+rVV10 single point, 3 runs (70 atoms): from 8 s (12 k-points) to 9 s (16 k-points, spin-polarised) on 16 vCPUs, summing to 26 s.", "r²SCAN+rVV10 relaxation, 4 runs (70 atoms): from 11 s (12 k-points, 7 steps) to 31 s (16 k-points, 9 steps) on 16 vCPUs, summing to 71 s.", "r²SCAN+rVV10 single point with band energies, 2 runs (70 atoms, 16 k-points): 14 s (bands at 68 k-points) and 18 s (bands at 11 k-points) on 16 vCPUs.", "r²SCAN+rVV10+SOC single point with band energies, 2 runs (70 atoms, 12 k-points): 22 s (with a search for the band edges over many further k-points) and 35 s (bands at 12 k-points) on 16 vCPUs.", "Together these used 52 vCPU-minutes."]}}